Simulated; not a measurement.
{"formula": "LaPt2Cu", "space_group": "R-3m", "property": "Bader charges", "method": {"name": "r²SCAN, with Bader's analysis of the density", "program": "our DFT code", "known_error": "In our tests on over 100 crystals, our DFT code's and VASP's mean charges of an element differed by 0.01 e in the median, and by about 0.3 e at most, in perchlorates, where our DFT code's match a calculation with all the electrons."}, "notes": ["Sites are numbered by element in the order of the structure's list, and are given only where an element's atoms differ by 0.05 e or more.", "A Bader charge is not an oxidation state: in a salt it's usually smaller, and in an alloy it also counts how the atoms share the space.", "Our own script averages the atoms' charges, and gives any maximum of the density on a bond between two like atoms of a non-metal or metalloid to those atoms.", "Electrons between the atoms, as in an electride, count as an atom's unless the density has a maximum there.", "The values leave out spin–orbit coupling."], "structure": {"cell": {"a": 5.511, "c": 25.142}, "sites": [["La", "3a", 0, 0, 0], ["La", "6c", 0, 0, 0.1396], ["Pt", "18h", 0.1665, 0.8335, 0.2513], ["Cu", "3b", 0, 0, 0.5], ["Cu", "6c", 0, 0, 0.3329]], "relaxed_in": "r²SCAN", "starting_structure": "a calculated one from the Alexandria database"}, "values": {"mean_charges_e": {"La": 1.57, "Pt": -0.84, "Cu": 0.11}, "charges_of_unlike_sites_e": {"La1": 1.67, "La2": 1.51, "Cu1": 0.04, "Cu2": 0.14}, "mean_basin_volumes_Å3": {"La": 19.9, "Pt": 20.5, "Cu": 12.6}}, "ground_state": {"method": "r²SCAN", "program": "our DFT code", "energy_above_hull_meV_per_atom": 26, "magnetic_order": "none"}, "run_times": {"this_property": ["Our DFT code, r²SCAN single point with Bader charges (12 atoms, 500 k-points): 39 s on 4 vCPUs (AMD EPYC)."]}}